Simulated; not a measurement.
{"formula": "Cs3GaP2", "space_group": "P2_1/c", "property": "band gap", "method": {"name": "HSE06, without phonons or spin–orbit coupling, but for the values that name the coupling", "program": "dft", "known_error": "In our tests on 150 semiconductors to which it gave 1 to 4 eV, HSE06 missed the measured gap by 0.3 eV on average, and was up to about 1 eV too narrow in ionic ones."}, "notes": ["Coordinates of k are in the reciprocal axes of the conventional cell."], "values": {"band_gap_eV": 1.8, "gap_type": "indirect, but nearly direct", "valence_top_at": "zone-boundary point k = (0.5, 0, 0)", "conduction_bottom_at": "Γ", "least_direct_gap_eV": 1.82, "least_direct_gap_at": "Γ", "band_gap_with_spin_orbit_eV": 1.8}, "structure": {"cell": {"a": 11.064, "b": 8.621, "c": 18.857, "beta": 99.03}, "sites": [["Cs", "4e", 0.0796, 0.0463, 0.2446], ["Cs", "4e", 0.1549, 0.5213, 0.9686], ["Cs", "4e", 0.2622, 0.0854, 0.9236], ["Cs", "4e", 0.29, 0.1255, 0.6613], ["Cs", "4e", 0.3582, 0.7367, 0.2917], ["Cs", "4e", 0.3787, 0.5699, 0.6127], ["Ga", "4e", 0.047, 0.6188, 0.5555], ["Ga", "4e", 0.4629, 0.0543, 0.4242], ["P", "4e", 0.0428, 0.1535, 0.0648], ["P", "4e", 0.1068, 0.7036, 0.1396], ["P", "4e", 0.4017, 0.1376, 0.3111], ["P", "4e", 0.4933, 0.7986, 0.4697]], "relaxed_in": "r²SCAN+rVV10", "starting_structure": "a measured one from the Crystallography Open Database"}, "ground_state": {"method": "r²SCAN+rVV10", "program": "dft", "energy_above_hull_meV_per_atom": 0, "band_gap_eV": 1.38, "magnetic_order": "none"}, "notes_on_the_results": {"notes": ["At their nearest, the two edges' k-points lie 0.29 Å⁻¹ apart.", "Spin–orbit coupling doesn't change the gap in r²SCAN on this structure, and so is taken not to change HSE06's."]}, "run_times": {"this_property": ["HSE06 single point with band energies (48 atoms, 4 k-points, bands at 6 k-points): 2.0 min on 32 vCPUs (Intel Xeon).", "r²SCAN single point, 2 runs (48 atoms): 17 s (9 k-points) and 31 s (24 k-points) on 16 vCPUs (Intel Xeon).", "r²SCAN single point with band energies, 2 runs (48 atoms, 9 k-points): 47 s (bands at 26 k-points) and 56 s (bands at 27 k-points) on 16 vCPUs (Intel Xeon).", "r²SCAN+SOC single point with band energies (48 atoms, 9 k-points, with a search for the band edges over many further k-points): 94 s on 16 vCPUs (Intel Xeon).", "Together these used 2.1 vCPU-hours.", "Of these, the runs added for a study of the band edges with spin–orbit coupling (methods run: r²SCAN, r²SCAN+SOC) used 65 vCPU-minutes.", "A calculation may also rest on runs that weren't added for it."]}}